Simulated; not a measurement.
{"conductor": "Ru (hcp)", "boundary": "(20-21)[1-210] symmetric tilt boundary", "disorientation_deg": 31, "guest": "N", "series": ["The resistance that guests add to the (20-21)[1-210] symmetric tilt boundary of Ru (hcp)", "The resistance that N adds to conductors' grain boundaries"], "method": "Landauer transmission at zero bias between two semi-infinite perfect crystals, from plane-wave PAW DFT in our DFT code, in r²SCAN, PBEsol and LAK (the meta-GGA of Lebeda, Aschebrock and Kümmel), all on one structure. The junction's potential comes from a slab of 87 atoms, with about 15 Å or more of each crystal, k-points that span 38 Å or more, a Gaussian smearing of 0.1 eV and no search for lower electronic states. Each crystal's potential comes from a bulk run of its own. The plane waves fade out smoothly around 510 eV in r²SCAN, 480 eV in PBEsol and 570 eV in LAK. The conductance per area, G, is averaged over the electrons' energies at 300 K, with the atoms at rest, and is summed over 1,120 inequivalent k-points in r²SCAN, which the program refined. With G₁ and G₂ the perfect crystals' ballistic conductances, the specific resistance is 1/G − (1/G₁ + 1/G₂)/2, a formula that takes the arriving electrons' directions to be randomised. 1 fΩ m² is 10⁻¹⁵ Ω m². Those sizes and methods are of the cell with 4.18 guests per nm². The clean boundary has the same cutoffs, in its own repeat.", "structure_found_by": "The clean boundary is flat, ordered and at 0 K. 1,447 trials on interatomic potentials, ranked by the learned potential PET-MAD, proposed its forms. r²SCAN relaxed the best in a periodic bicrystal, whose boundaries are about 13 Å apart, and this is the lowest that ended soundly, or the simplest that ties with it. It was then set between two perfect crystals at r²SCAN's lattice, which were held at the offset of that bicrystal's grains, and r²SCAN relaxed the 19 Å between them again, in a slab with about 7 Å or more of each. At 1.39 guests per nm², a learned potential proposed the guest's sites, r²SCAN relaxed 7 of them, and the lowest sound one was taken. Each denser cell starts from that site in a smaller repeat, with no new search, so it needn't be the lowest form at its coverage, and whether it would form wasn't calculated. Every cell was relaxed as a bicrystal with guests at one of its two boundaries, whose grains could part and slide, and then between perfect crystals as the clean one was. The guests are an ordered array, and not a random one. The dilute guest had no moment over 0.1 μB, so no cell has spin.", "tests": "On 15 ordered grain boundaries in 11 conductors, 25 Å of each crystal in the slab changed the resistance by at most 0.5%. Relaxing a region about 10 Å thicker around each of those boundaries changed its resistance by at most 2%. As a second code, SIESTA with TBtrans repeated 200 of our smaller ordered boundaries in PBEsol, on the same structures and by the same formula. Of those, 95 had a guest, and 183 were drawn at random. It gave no result on 2 more. Our DFT code's whole resistance differed from SIESTA's by a median 1.3%, and by at most 20%. In seven null tests, in which the guest was the host's own atom in a shaken supercell, the resistance came within 1.5% of the clean boundary's, and our margin for a real change is twice that. Without the refined run, what the guests add in the main method moved by a median 0.2% of the clean boundary's resistance, and by at most 3%, in 51 cells of 19 cases. A null test at copper's coherent twin was then 3.6% off, so without that run the margin is 7% at a boundary that reflects under a tenth.", "lab_check": "We found no usable measurement of what a known amount of an impurity adds to a boundary's resistance. On elemental metals' clean boundaries this method missed its lab check, as in earlier studies, since real polycrystals resisted up to several times as much.", "the_dilute_site": {"about": "In r²SCAN, PBEsol and RPBE, on r²SCAN's structures, scaled to each method's lattice, at a fixed length and at 0 K. A negative energy favours the boundary over the guest's lowest site in the bulk. In 20 tests, twice the area moved such an energy by about 0.04 eV on average (3 to 6% of the mean size), and by 0.2 eV at most. The lab check above isn't of these energies.", "sort": "an added atom", "distance_from_the_boundary's_plane_A": 0.0, "segregation_energy_eV": {"r²SCAN": -1.26, "PBEsol": -1.32, "RPBE": -1.16}}, "by_coverage": [{"guests_per_nm2": 1.39, "guests'_spacing_along_their_rows_and_between_those_A": [8.1, 8.9], "doubts": ["Some of these results are doubtful; see the notes after them."], "results": {"r²SCAN": {"specific_resistance_fOhm_m2": 0.488, "conductance_per_fOhm_m2": 0.8667, "perfect_crystal's_ballistic_conductance_per_fOhm_m2": 1.5, "percent_of_channels_reflected": 42.3, "program's_estimate_of_the_k_sum's_error_in_the_conductance_percent": 0.8}, "PBEsol": {"specific_resistance_fOhm_m2": 0.492, "conductance_per_fOhm_m2": 0.8611, "perfect_crystal's_ballistic_conductance_per_fOhm_m2": 1.49, "percent_of_channels_reflected": 42.3, "program's_estimate_of_the_k_sum's_error_in_the_conductance_percent": 0.8}, "LAK": {"specific_resistance_fOhm_m2": 0.49, "conductance_per_fOhm_m2": 0.866, "perfect_crystal's_ballistic_conductance_per_fOhm_m2": 1.5, "percent_of_channels_reflected": 42.4, "program's_estimate_of_the_k_sum's_error_in_the_conductance_percent": 0.8}}, "clean_boundary's_specific_resistance_fOhm_m2": {"r²SCAN": 0.466, "PBEsol": 0.472, "LAK": 0.466}, "added_resistance_fOhm_m2": {"r²SCAN": 0.022, "PBEsol": 0.02, "LAK": 0.024}, "added_as_percent_of_the_clean": {"r²SCAN": 5, "PBEsol": 4, "LAK": 5}, "agreement": "All 3 methods with a value have it raise the resistance, by 4% to 5%.", "in_r²SCAN": {"guest's_neighbours_within_1.25_times_its_shortest_bonds_A": {"Ru": [2.03, 2.03, 2.03, 2.03, 2.08, 2.08]}, "widening_over_the_clean_boundary_A": 0.07, "grains'_slide_from_the_start_A": 0.0, "largest_change_in_a_distance_under_3.5_A_from_the_start_A": 0.01, "guest's_Bader_charge_e": -1.09}, "notes_on_the_results": {"doubts": ["In r²SCAN and PBEsol and LAK this cell or the clean one lacks the second, refined self-consistent run, so their difference is less sure.", "In the transmission's longer slab r²SCAN leaves a force of 0.16 eV/Å on a relaxed atom."]}}, {"guests_per_nm2": 4.18, "guests'_spacing_along_their_rows_and_between_those_A": [2.7, 8.8], "doubts": ["Some of these results are doubtful; see the notes after them."], "results": {"r²SCAN": {"specific_resistance_fOhm_m2": 0.534, "conductance_per_fOhm_m2": 0.8329, "perfect_crystal's_ballistic_conductance_per_fOhm_m2": 1.5, "percent_of_channels_reflected": 44.5, "program's_estimate_of_the_k_sum's_error_in_the_conductance_percent": 0.7}, "PBEsol": {"specific_resistance_fOhm_m2": 0.533, "conductance_per_fOhm_m2": 0.8312, "perfect_crystal's_ballistic_conductance_per_fOhm_m2": 1.49, "percent_of_channels_reflected": 44.3, "program's_estimate_of_the_k_sum's_error_in_the_conductance_percent": 0.7}, "LAK": {"specific_resistance_fOhm_m2": 0.54, "conductance_per_fOhm_m2": 0.8294, "perfect_crystal's_ballistic_conductance_per_fOhm_m2": 1.5, "percent_of_channels_reflected": 44.8, "program's_estimate_of_the_k_sum's_error_in_the_conductance_percent": 0.7}}, "clean_boundary's_specific_resistance_fOhm_m2": {"r²SCAN": 0.466, "PBEsol": 0.472, "LAK": 0.466}, "added_resistance_fOhm_m2": {"r²SCAN": 0.068, "PBEsol": 0.061, "LAK": 0.074}, "added_as_percent_of_the_clean": {"r²SCAN": 15, "PBEsol": 13, "LAK": 16}, "agreement": "All 3 methods with a value have it raise the resistance, by 13% to 16%.", "in_r²SCAN": {"guest's_neighbours_within_1.25_times_its_shortest_bonds_A": {"Ru": [2.07, 2.07, 2.07, 2.07, 2.08, 2.08]}, "widening_over_the_clean_boundary_A": 0.19, "grains'_slide_from_the_start_A": 0.01, "largest_change_in_a_distance_under_3.5_A_from_the_start_A": 0.12, "guest's_Bader_charge_e": -1.07}, "notes_on_the_results": {"doubts": ["In r²SCAN and PBEsol and LAK this cell or the clean one lacks the second, refined self-consistent run, so their difference is less sure.", "In the transmission's longer slab r²SCAN leaves a force of 0.15 eV/Å on a relaxed atom."]}}], "the_boundary": {"about": "In r²SCAN, for the clean boundary in the periodic bicrystal. A bond joins atoms within 3.24 Å. An atom is disturbed if its neighbours lie, as a root mean square, over a tenth of the shortest bond from their places in either grain.", "lattice_constants_A": [2.704, 2.704, 4.262], "energy_J_m2": 1.03, "excess_volume_A3_per_A2": 0.12, "repeat's_area_A2": 23.9, "the_boundary's_plane_is": "a mirror", "disturbed_atoms_per_nm2": 25.1, "net_bonds_missing_per_nm2": 12.5, "shortest_distances_A": {"bicrystal": {"Ru–Ru": 2.35}, "bulk": {"Ru–Ru": 2.64}}}, "structure_at_4.18_guests_per_nm2": {"guest's_place_among_the_atoms_between_counted_from_0": 18, "repeat_in_the_plane_A": [[2.7041, 0.0, 0.0], [-1.352, 8.8405, 0.0]], "lower_crystal": {"fills_the_heights_below_A": 2.879, "vectors_A": [[-2.7041, 0.0, 0.0], [-1.3521, -8.8405, 0.0], [0.0, -4.1101, 1.1291]], "atoms_A": [["Ru", -1.353, 9.46, 4.479], ["Ru", -0.001, 7.611, 5.796]]}, "atoms_between_A": [["Ru", -0.001, 4.732, 3.358], ["Ru", 1.351, 6.993, 3.539], ["Ru", -0.001, 0.621, 4.48], ["Ru", 1.351, 2.882, 4.666], ["Ru", 1.351, 5.352, 5.607], ["Ru", -0.001, 7.616, 5.809], ["Ru", 1.351, 1.239, 6.731], ["Ru", -0.001, 3.5, 6.907], ["Ru", -0.001, 5.991, 7.865], ["Ru", 1.351, 8.246, 8.061], ["Ru", -0.001, 1.857, 9.027], ["Ru", 1.351, 4.146, 9.138], ["Ru", 1.351, 6.641, 10.154], ["Ru", -0.001, 8.82, 10.386], ["Ru", 1.351, 2.422, 11.206], ["Ru", -0.001, 4.761, 11.304], ["Ru", -0.001, 0.587, 12.63], ["Ru", -0.001, 7.183, 12.63], ["N", 1.351, 3.934, 12.63], ["Ru", 0.0, 4.761, 13.956], ["Ru", 1.352, 2.422, 14.054], ["Ru", 0.0, 8.819, 14.873], ["Ru", 1.352, 6.64, 15.106], ["Ru", 1.352, 4.145, 16.122], ["Ru", 0.0, 1.856, 16.233], ["Ru", 1.352, 8.245, 17.199], ["Ru", 0.0, 5.99, 17.394], ["Ru", 0.0, 3.499, 18.353], ["Ru", 1.352, 1.238, 18.529], ["Ru", 0.0, 7.615, 19.451], ["Ru", 1.352, 5.351, 19.653], ["Ru", 1.352, 2.882, 20.594], ["Ru", 0.0, 0.62, 20.78], ["Ru", 1.352, 6.992, 21.721], ["Ru", 0.0, 4.731, 21.902]], "upper_crystal": {"fills_the_heights_above_A": 22.381, "vectors_A": [[2.7041, 0.0, 0.0], [1.3521, 8.8405, 0.0], [0.0, 4.1101, 1.1291]], "atoms_A": [["Ru", 0.0, 7.611, 19.464], ["Ru", -1.352, 9.459, 20.781]]}}, "run_times": ["r²SCAN relaxation between two leads, in our DFT code (58 atoms): 13 s on one H200.", "r²SCAN relaxation of a bicrystal and its third vector, in our DFT code, 2 runs (132 to 133 atoms): 100 to 252 s each on 32 vCPUs (Intel Xeon).", "r²SCAN relaxation between two leads, in our DFT code, 2 runs (59 to 175 atoms): 87 to 424 s each on 32 vCPUs (AMD EPYC).", "r²SCAN transmission in our DFT code, in which at least one calculation stopped for want of memory (259 atoms): 1,348 s on 32 vCPUs (AMD EPYC 9755).", "r²SCAN transmission in our DFT code (259 atoms): 360 s on one H100.", "PBEsol transmission in our DFT code, 3 runs (86 to 259 atoms): 766 to 14,313 s each on 32 vCPUs (AMD EPYC 9755, Intel Xeon).", "LAK transmission in our DFT code, in which at least one calculation stopped for want of memory (259 atoms): 770 s on 32 vCPUs (Intel Xeon).", "LAK transmission in our DFT code (259 atoms): 411 s on one H100.", "r²SCAN transmission in our DFT code, 2 runs (86 to 87 atoms): 1,137 to 2,499 s each on 32 vCPUs (AMD EPYC 9755).", "LAK transmission in our DFT code, 2 runs (86 to 87 atoms): 2,266 to 3,237 s each on 32 vCPUs (AMD EPYC 9755, Intel Xeon).", "r²SCAN relaxation of a bicrystal and its third vector, in our DFT code, 2 runs (44 to 45 atoms): 145 to 301 s each on 16 vCPUs (Intel Xeon)."]}